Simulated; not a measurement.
{"material": "amorphous Hf₆₅Sc₃₅ oxide", "nominal_atomic_percent": {"Hf": 23.01, "O": 64.6, "Sc": 12.39}, "how_its_cells_were_made": "The learned potential PET-MAD-S 1.6 cooled 6 melts of about 98 atoms (starting temperature 4200 to 4500 K) at 93 to 290 K/ps, with its pressure corrected to DFT's, to 45% of their starting temperature, and then to 300 K in a few ps. VASP, in r²SCAN+rVV10 without spin, then relaxed each glass's atoms and volume at 0 K. Springs kept the hot anions from pairing. So fast a quench leaves more disorder than a real glass has, and the composition may really crystallise or unmix.", "cell": "Number 2 of 6. One cell's values scatter about the glass's.", "atoms_in_the_cell": {"Hf": 23, "O": 64, "Sc": 12}, "structure": {"method": "A learned potential's quench, last relaxed in r²SCAN+rVV10 by our DFT code.", "cubic_cell_side_angstrom": 10.796, "positions_angstrom": {"Hf": [[9.26, 9.83, 9.94], [4.97, 3.4, 5.71], [2.16, 1.89, 6.65], [9.09, 4.67, 10.51], [4.41, 0.2, 4.84], [0.34, 4.73, 6.45], [5.87, 2.92, 2.6], [1.16, 8.79, 1.73], [1.68, 1.56, 1.07], [8.56, 7.15, 8.13], [5.73, 8.47, 9.85], [2.44, 3.33, 3.71], [0.57, 9.86, 7.46], [5.97, 5.64, 1.25], [9.83, 1.84, 8.11], [7.9, 4.49, 6.4], [6.29, 8.54, 2.61], [7.99, 9.2, 5.17], [0.14, 7.82, 4.49], [5.31, 8.34, 6.37], [6.31, 0.97, 7.58], [4.35, 10.61, 1.14], [0.81, 5.36, 1.63]], "O": [[0.63, 3.46, 4.85], [10.65, 0.23, 9.08], [1.15, 6.28, 5.41], [6.0, 1.99, 9.28], [7.46, 7.08, 1.81], [3.4, 0.85, 10.4], [2.95, 3.66, 5.89], [7.9, 2.22, 2.17], [4.72, 10.03, 3.11], [2.3, 3.07, 10.66], [7.23, 4.2, 0.17], [5.5, 1.87, 4.3], [6.84, 4.69, 2.84], [9.57, 4.67, 1.69], [3.91, 6.99, 5.62], [10.55, 8.81, 0.21], [8.24, 0.64, 8.06], [4.78, 4.03, 1.18], [5.58, 1.53, 1.06], [4.84, 7.03, 2.27], [10.11, 8.5, 8.33], [4.36, 1.58, 6.68], [9.53, 5.98, 6.77], [3.83, 9.62, 6.16], [2.37, 1.04, 4.79], [1.61, 7.04, 0.67], [6.05, 9.47, 0.83], [1.33, 8.86, 5.86], [1.91, 8.6, 8.49], [9.48, 3.41, 6.94], [8.91, 7.5, 4.49], [9.43, 6.51, 9.85], [7.36, 8.13, 6.85], [5.41, 10.01, 8.43], [2.32, 10.36, 1.57], [0.86, 3.2, 2.27], [4.76, 7.41, 8.12], [7.55, 5.34, 8.31], [7.78, 9.82, 3.24], [9.84, 9.68, 5.76], [1.04, 3.18, 7.85], [8.82, 4.53, 4.56], [6.85, 2.7, 6.54], [4.04, 4.2, 8.93], [10.76, 9.51, 3.23], [3.19, 1.93, 2.4], [5.86, 5.07, 6.38], [2.34, 5.17, 2.9], [7.71, 8.59, 9.48], [2.05, 7.95, 3.34], [6.3, 10.42, 5.83], [10.69, 0.81, 1.3], [6.21, 8.05, 4.56], [2.17, 0.38, 7.89], [5.81, 6.5, 10.23], [0.24, 1.0, 6.51], [4.44, 4.06, 3.88], [0.48, 4.98, 10.42], [1.39, 5.92, 8.01], [9.23, 2.8, 9.79], [9.72, 1.29, 3.93], [3.9, 9.08, 10.56], [10.6, 6.7, 2.75], [8.23, 0.23, 0.29]], "Sc": [[2.36, 7.35, 6.8], [8.94, 0.42, 2.23], [3.48, 6.63, 3.69], [0.59, 7.21, 9.7], [4.36, 2.73, 10.43], [9.79, 3.16, 3.36], [5.47, 5.51, 8.44], [3.4, 10.08, 8.91], [0.32, 0.19, 4.61], [7.41, 2.04, 0.0], [2.01, 4.33, 9.21], [8.58, 6.01, 3.1]]}}, "density": {"method": "The volume that VASP's r²SCAN+rVV10 gave after the learned potential's quench.", "known_error": "It was 4% from the measured density (root mean square) in 45 oxide glasses and dense films.", "g_per_cm3": 7.48}, "thermal_conductivity": {"method": "Calculated by the harmonic theory of Allen and Feldman, in r²SCAN+rVV10 without spin, by our plane-wave PAW DFT code. That relaxed the cell's atoms again at its volume, to 0.003 eV/Å, and found its force constants by perturbation theory, at 500 eV and Γ. They were interpolated to 4×4×4 wavevectors, with the long-ranged forces of the Born charges. A mode's diffusivity sums its couplings to the others by the heat flux, and we gave that sum's delta function a Gaussian's standard deviation of 1.2 meV, which is four spacings of the lower half of the modes. The modes have Bose–Einstein statistics, and the structure is frozen at every temperature. Anharmonicity, the long free paths of sound waves, any electrons' heat and a film's interfaces are left out.", "known_error": "It usually reads low, and it failed its check on films. For about 55 bulk oxide glasses at room temperature, it gave a median 0.8 of the measured value, and 0.65 to 1.1 for eight in ten. About a quarter of those were measured as diffusivities, which we multiplied by our own heat capacities. For 19 oxide and nitride films the median was 0.8 too, but that range was 0.5 to 1.6, and it predicted the changes between one laboratory's films no better than assuming none. In–Zn and In–Ga–Zn oxides read 0.45 to 0.75, and no oxide of Hf or Zr could be checked. Other temperatures are nearly unchecked, and the cold values can be much lower still, as Si₃N₄'s was at 100 K.", "at_300_k_w_per_m_k": 0.822, "along_x_y_and_z_at_300_k_w_per_m_k": [0.833, 0.83, 0.803], "by_temperature_w_per_m_k": {"100 K": 0.379, "150 K": 0.544, "200 K": 0.668, "250 K": 0.758, "300 K": 0.822, "400 K": 0.902, "500 K": 0.945, "600 K": 0.972}}, "dielectric_response": {"method": "Perturbation theory in r²SCAN+rVV10 by our DFT code, on a shifted 2×2×2 mesh, with the ions' part from the harmonic modes at Γ. One soft mode can dominate that part in a cell.", "known_error": "These weren't themselves checked against measurements. In 356 oxide cells both constants were a median 2% above those of a method in VASP, whose static constant erred by about 25% against measured oxides. That one was 1.6 to 1.8 times too high for five of nine films with much La or Zr, and only 0.4 to 0.6 of the four highest measured constants, those of Nb₂O₅, SrTa₂O₆, LaLuO₃ and a bismuth borate.", "electronic_dielectric_constant": 4.21, "static_dielectric_constant": 18.7, "mean_born_charges_e": {"Hf": 4.91, "O": -2.47, "Sc": 3.78}}, "notes_on_the_results": {"remarks": ["1 of the 6 melts showed Bragg peaks at first, and ended amorphous only when cooled again, faster."]}, "run_times": ["r²SCAN+rVV10 relaxation, perturbation theory with a field and Allen–Feldman sums in our DFT code (99 atoms): 830 s on 16 vCPUs (AMD EPYC)."]}